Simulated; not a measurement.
{"material": "amorphous Ni₈₀Al₁₄P₆", "nominal_atomic_percent": {"Al": 14.0, "Ni": 80.0, "P": 6.0}, "how_its_cells_were_made": "The learned potential PET-MAD-S 1.6 cooled 6 melts of about 100 atoms (starting temperature 1700 to 1800 K) at 19 to 180 K/ps, with its pressure corrected to DFT's, to 45% of their starting temperature, and then to 300 K in a few ps. VASP, in r²SCAN at one k-point, with collinear spin from a ferromagnetic start, then relaxed each glass's atoms and volume at 0 K. So fast a quench leaves more disorder than a real glass has, and the composition may really crystallise or unmix.", "cell": "Number 6 of 6. One cell's values scatter about the glass's.", "atoms_in_the_cell": {"Al": 14, "Ni": 80, "P": 6}, "structure": {"method": "A learned potential's quench, relaxed in r²SCAN by VASP.", "cubic_cell_side_angstrom": 10.34, "positions_angstrom": {"Al": [[3.57, 8.67, 4.69], [2.67, 0.75, 7.76], [1.55, 2.48, 3.66], [7.99, 3.75, 3.5], [9.64, 9.57, 0.08], [5.39, 4.37, 6.37], [2.77, 3.68, 7.34], [1.8, 6.35, 1.2], [0.05, 0.24, 4.3], [5.66, 1.55, 4.79], [6.88, 9.88, 2.96], [3.46, 8.64, 1.72], [8.12, 6.98, 6.15], [7.0, 2.43, 0.01]], "Ni": [[9.54, 0.49, 6.38], [9.15, 9.45, 2.76], [10.33, 3.99, 2.73], [1.39, 4.35, 5.17], [9.79, 7.55, 4.34], [5.2, 1.19, 0.98], [6.84, 8.65, 7.26], [8.3, 9.21, 5.3], [2.87, 7.38, 9.57], [7.69, 0.35, 0.92], [0.31, 4.6, 0.38], [5.9, 9.45, 5.13], [3.57, 5.33, 5.1], [3.68, 0.6, 5.5], [9.19, 1.8, 2.55], [3.6, 9.82, 9.66], [1.5, 0.76, 10.0], [8.38, 3.89, 1.2], [10.31, 8.4, 6.42], [7.27, 3.08, 5.6], [1.46, 2.98, 9.25], [1.53, 5.34, 8.67], [5.1, 8.21, 8.83], [4.88, 4.06, 8.7], [9.08, 9.18, 8.08], [1.49, 1.84, 5.96], [2.86, 4.39, 2.73], [0.23, 7.27, 9.57], [7.1, 4.75, 9.56], [1.46, 2.7, 1.28], [8.9, 5.94, 2.8], [9.76, 1.76, 0.31], [6.69, 5.75, 2.18], [8.0, 1.05, 4.43], [10.1, 7.59, 1.67], [8.67, 6.12, 0.45], [5.47, 3.94, 1.12], [1.51, 8.89, 0.6], [5.45, 3.82, 3.77], [3.06, 4.62, 0.04], [2.32, 0.24, 3.64], [3.53, 2.99, 5.17], [3.65, 6.06, 7.44], [4.62, 10.26, 3.12], [0.67, 0.42, 1.94], [3.81, 2.02, 9.44], [3.93, 2.1, 3.06], [5.28, 7.12, 5.63], [5.6, 9.19, 0.82], [6.41, 6.88, 10.32], [6.13, 6.22, 7.75], [7.73, 8.06, 1.48], [5.35, 7.94, 3.01], [4.37, 6.4, 1.27], [9.43, 5.09, 4.96], [0.21, 3.69, 7.17], [8.27, 0.89, 8.86], [4.95, 10.08, 7.29], [1.32, 8.5, 3.19], [8.24, 6.98, 8.56], [5.92, 0.51, 9.19], [1.82, 7.07, 5.41], [10.28, 6.09, 6.92], [7.36, 8.97, 9.61], [1.2, 9.28, 8.46], [0.9, 6.0, 3.45], [8.14, 4.76, 7.2], [6.94, 5.45, 4.82], [1.66, 9.77, 5.89], [6.68, 2.05, 2.55], [7.08, 0.68, 6.7], [9.73, 2.68, 5.01], [3.34, 8.49, 7.1], [2.97, 0.62, 1.4], [0.25, 1.34, 8.18], [4.74, 2.09, 7.14], [9.05, 3.27, 9.09], [6.79, 2.77, 8.04], [3.07, 6.82, 3.28], [7.48, 7.59, 3.84]], "P": [[1.64, 7.28, 7.62], [9.61, 5.31, 8.88], [8.73, 2.38, 7.07], [4.62, 6.03, 9.46], [3.62, 2.83, 1.11], [5.03, 5.9, 3.58]]}}, "density": {"method": "The volume that VASP's r²SCAN gave after the learned potential's quench.", "known_error": "Against 31 measured amorphous metals it was 3% high on average, and its root-mean-square error in a change was 9%.", "g_per_cm3": 7.9}}